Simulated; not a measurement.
{"film": "amorphous In–Ga–Zn oxide (In:Ga:Zn = 2:1:3)", "defect": "one added H", "method": "Plane-wave PAW DFT in VASP 6.6.1, with the potentials In_d, Ga_d_GW, Zn, O and H, at 450 eV, in a periodic amorphous cell of about 72 metal atoms, made self-consistent at the one k-point (¼, ¼, ¼). Each run begins with a rough one in PBEsol, which in a charged cell gives a BRMIX warning, as it starts from neutral atoms. Every run is a single point at a structure that r²SCAN relaxed in our DFT code, in a cell that a learned potential had quenched. A defect's structure is a minimum from a search about one site. It needn't be the lowest there, nor its charge the stable one. The cell has one defect for about 100 O, and a uniform background cancels any charge. Its O are matched to the perfect film's by the least movement, which also names any vacant site, and a distance from the defect is from the nearest of that site and its H. r²SCAN and LAK are meta-GGAs, and HSE06 is a screened hybrid. A shift is a core electron's binding energy, as XPS sees it, less its element's mean in the perfect cell. An initial-state shift has no hole, and is that of the depth of r²SCAN's 1s level, for the metals too. A shift with the hole comes from the cost in total energy of taking an electron from one atom's O 1s, In 3d, Ga 2p or Zn 2p shell and out of the cell, while the valence electrons relax, without spin, and the atoms and the other core electrons are held. That cost less the 1s level's depth is set against its mean over eight O, or two atoms of that metal, drawn at random from the perfect cell, and the difference is added to the initial-state shift. A defect's cell is aligned with the perfect one on the levels of the half of the atoms that lie furthest from the defect. The atoms described are any hydroxyl's O, the nearest metal to any H on metal and, where electrons are trapped, the nearby metal or pair of metals whose spheres gain most s electrons in r²SCAN. Beside an H, those must also match the metals that hold the electrons in our DFT code. If that leaves no O or no metal, the most changed one is added, which is that within 4 Å whose 1s level the defect moves most, up or down. In, Ga and Zn count as bonded to O within 2.65, 2.35 and 2.5 Å, and to H within 2.45, 2.2 and 2.25, and H to O within 1.3.", "film's_making": "The film is modelled by 7 cubic, periodic and stoichiometric cells of 162 atoms, with no surface and no hydrogen of their own. A learned potential cooled each from a melt, at 10 K/ps from 1,900 to 700 K, at no pressure. 3 more of this film's cells were dropped for beginning to crystallise. r²SCAN relaxed the cells to zero pressure, though a cube keeps a shear stress of about 1 GPa, and aged them: it put a vacancy (neutral, and +2) or a proton at each O, or a hydride beside each metal atom, relaxed, undid that and relaxed again, and kept any form that was over 0.04 eV lower with no O–O or metal–metal bond. A wider search can still find lower ones. A sputtered or ALD film isn't made so, and its structure may differ.", "known_errors": "An initial-state shift can have the wrong sign beside a defect: in our first 450 or so defects, r²SCAN's hole added 0.4 to 1.0 eV at a hydroxyl, and took 0.3 to 1.0 eV from a metal with trapped electrons, 0.2 ± 0.1 from a hydride's metal and 0.1 ± 0.2 from an O beside a vacancy. Beside a charged defect that was alone, with no free carriers, the shifts would be roughly 0.2 eV higher for each positive charge and lower for each negative one, which can be 100% of them, and that isn't added. The few drawn atoms leave the zero of the shifts with a hole unsure by about 0.04 eV, or 8% of a shift of 0.5 eV. In five defects' cells, a cutoff of 600 eV or four k-points moved r²SCAN's shifts by at most 0.01 eV, or 2% of their mean size. Between gases, such shifts were within about 5% of those of PySCF with all electrons, though each metal had only two or three gases. No larger cell was tried, and no second code has repeated a film.", "lab_check": "Against hydroxyls' measured O 1s shifts in eight crystalline hydroxides and oxyhydroxides, r²SCAN's were 14% (0.16 eV) off on average, mostly too small, which passes our bar of 25%. LAK's and HSE06's were 12% off. In amorphous InGaZnO₄, ZnGa₂O₄ and ZnAl₂O₄, seven separations of O 1s from a metal's line, less the same in that metal's own oxide, were 92% (0.23 eV) off in r²SCAN, which misses that bar, though the sources themselves scatter by 0.1 to 0.3 eV. The shifts of metal–metal bonds in GaSe and InSe had the right sign and were 33% too small, but are too few for a test. No shift at a vacancy or a hydride was checked.", "series": "XPS shifts: added H atoms in amorphous In–Ga–Zn oxide (In:Ga:Zn = 2:1:3)", "cell": {"name": "cell 7, site 72", "atoms_with_no_defect": "In24 Ga12 Zn36 O90", "side_Å": 12.76, "film's_density_g/cm³": 6.06}, "charge": "−1", "hydrogen_is": "H on metal", "atoms_within_4_Å_of_the_defect_or_described_below,_by_their_numbers_in_this_cell,_xyz_in_Å": "H 162: 0.00 0.00 0.00; Ga 25: -1.07 1.08 0.64; In 19: 1.87 -0.39 0.29; O 91: -0.88 -0.20 2.24; O 131: -1.21 1.74 -1.16; O 95: 1.85 0.26 -1.74; Zn 37: 0.20 1.14 -2.47; O 79: 1.26 -2.40 -0.42; O 72: -2.14 -1.85 -0.52; O 119: 2.21 1.52 1.12; Zn 45: -0.56 -2.91 0.02; O 153: -0.36 -0.75 -2.95; O 107: -2.97 0.68 0.63; Ga 31: -2.00 -1.10 -2.18; Zn 52: 1.30 -1.69 -2.35; O 101: 2.03 -1.07 2.22; O 121: -0.83 2.58 1.71; In 5: -2.54 -1.36 1.60; Zn 68: 0.37 -1.78 2.92; Zn 57: -0.47 1.44 3.25; O 144: -0.95 -2.96 1.96; Zn 38: -3.26 1.30 -1.25; Zn 48: 2.25 2.98 -0.06; O 114: 1.12 3.36 -1.53; Zn 59: -0.83 3.61 -1.23", "about_this_form": ["This form came from a search for H on metal, which usually isn't the lowest at this charge: in r²SCAN a hydroxyl beside a metal–metal bond is often lower."], "atoms": [{"line": "O 1s of atom 91", "is": "the most changed O within 4 Å", "neighbours_(and_how_many_O_each_metal_has)": "Zn at 1.98 Å (4 O), Ga at 2.05 Å (4 O), In at 2.12 Å (6 O), Zn at 2.13 Å (5 O)", "from_the_defect_Å": 2.41, "in_the_perfect_film": "Ga at 1.89 Å (4 O), Zn at 2.15 Å (4 O), In at 2.25 Å (6 O), In at 2.30 Å (5 O)", "moved_from_there_Å": 0.82, "initial-state_shift_in_r²SCAN_eV": -0.66, "of_which_the_change_from_the_perfect_film_eV": -0.97, "shift_with_the_hole_eV": {"r²SCAN": -0.78, "LAK": -0.82, "HSE06": -0.82}}, {"line": "Ga 2p of atom 25", "is": "the nearest metal to an H on metal", "neighbours": "O at 1.85, 1.93, 1.94 and 2.05 Å; H at 1.65 Å; nearest metal Zn at 2.70 Å", "from_the_defect_Å": 1.65, "in_the_perfect_film": "O at 1.79, 1.82, 1.87 and 1.89 Å; nearest metal Zn at 2.73 Å", "moved_from_there_Å": 0.43, "initial-state_shift_in_r²SCAN_eV": -0.11, "of_which_the_change_from_the_perfect_film_eV": 0.09, "shift_with_the_hole_eV": {"r²SCAN": -0.29, "LAK": -0.29, "HSE06": -0.33}}], "other_atoms_within_4_Å": {"columns": "the atom (and its neighbours), its distance from the defect in Å, its initial-state shift in r²SCAN, and the change in that from the perfect film, in eV", "rows": ["In 19 (5 O and 1 H, was 5 O) 1.93 -0.47 -0.24", "O 131 (GaZn3, was GaZn2) 2.42 -0.25 -0.03", "O 95 (In2Zn2) 2.55 -0.28 -0.16", "Zn 37 (4 O) 2.73 -0.61 0.04", "O 79 (InZn3) 2.74 -0.01 -0.18", "O 72 (InGaZn) 2.88 -0.10 -0.16", "O 119 (In2Zn) 2.91 -0.66 -0.15", "Zn 45 (4 O) 2.96 -0.25 -0.14", "O 153 (Ga2Zn2) 3.06 -0.58 -0.06", "O 107 (InGaZn2) 3.11 0.07 -0.25", "Ga 31 (4 O) 3.15 -0.15 -0.02", "Zn 52 (5 O) 3.17 -0.60 -0.02", "O 101 (In2Zn) 3.19 -0.51 -0.13", "O 121 (InGaZn) 3.20 -0.46 -0.13", "In 5 (6 O) 3.30 -0.34 -0.40", "Zn 68 (5 O, was 4 O) 3.44 -0.55 -0.39", "Zn 57 (4 O) 3.59 -0.41 -0.40", "O 144 (In2Zn2) 3.67 -0.17 -0.33", "Zn 38 (4 O) 3.73 -0.22 -0.22", "Zn 48 (4 O) 3.73 -0.37 0.06", "O 114 (GaZn2) 3.86 -0.19 0.08", "Zn 59 (4 O) 3.90 -0.20 -0.08"]}, "initial-state_shifts_in_r²SCAN_of_the_cell's_90_O": {"mean_change_from_the_perfect_film_of_the_12_within_4_Å_eV": -0.21, "greatest_eV": {"here": 0.85, "at_the_same_sites_in_the_perfect_film": 0.89}, "number_over_+0.8_eV": {"here": 1, "at_the_same_sites_in_the_perfect_film": 1}}, "rough_addition_to_the_shifts_beside_the_defect_if_it_were_alone,_with_no_background_or_free_carriers,_as_a_point_charge_in_the_film's_calculated_static_permittivity_eV": -0.18, "mean_seconds_for_one_hole_on_16_vCPUs,_with_the_last_two_starting_from_r²SCAN's_orbitals": {"the start in PBEsol": 280, "r²SCAN": 506, "LAK": 598, "HSE06": 2722}, "run_times": ["r²SCAN ground state, with core levels and field gradients, in VASP, 2 runs (162 to 163 atoms): 465 to 627 s each on 16 vCPUs (AMD EPYC, Intel Xeon).", "single points with a core hole in r²SCAN, then LAK, then HSE06, in VASP, 2 runs (163 atoms): 3,974 to 4,243 s each on 16 vCPUs (AMD EPYC, Intel Xeon).", "LAK ground state, with core levels and field gradients, in VASP (163 atoms): 720 s on 16 vCPUs (Intel Xeon).", "HSE06 ground state, with core levels and field gradients, in VASP (163 atoms): 3,079 s on 16 vCPUs (Intel Xeon)."]}